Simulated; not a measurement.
{"formula": "BaAgCuS2", "space_group": "Cmme", "property": "spin–orbit splittings at the band edges", "method": {"name": "r²SCAN with spin–orbit coupling", "program": "dft", "known_error": "In our tests on 11 semiconductors with no atom heavier than tellurium, r²SCAN's split-off energies were typically 5% under the measured ones (in Carrier and Wei, arXiv:cond-mat/0403409), while its gaps are usually too narrow, and its spin splittings have had only one test against measurement (Sakano et al., arXiv:1205.3005)."}, "notes": ["The bands, and so the gap, were made self-consistent with spin–orbit coupling, with no atom moved.", "The crystal has an inversion, which with time reversal keeps every level twofold, so no band's spins are split.", "Coordinates of k are in the reciprocal axes of the conventional cell.", "The remaining notes are on the crystal's structure and ground state.", "r²SCAN puts Cu's and Ag's filled d levels too high, so such a compound's gap is typically 0.6 to 1.1 eV too narrow, and can close."], "values": {"r²SCAN_gap_without_the_coupling_eV": 1.39, "r²SCAN_gap_with_the_coupling_eV": 1.39, "valence_top_at": "zone-boundary point k = (0, 0, 0.5)", "conduction_bottom_at": "zone-boundary point k = (0, 1, 0)", "valence_spin_splitting_meV": 0, "valence_spin_splitting_coefficient_α_eV_Å": 0, "conduction_spin_splitting_meV": 0, "conduction_spin_splitting_coefficient_α_eV_Å": 0}, "structure": {"cell": {"a": 5.902, "b": 13.689, "c": 5.451}, "sites": [["Ag", "4a", 0.25, 0, 0], ["Ba", "4g", 0, 0.25, 0.2448], ["Cu", "4d", 0, 0, 0.5], ["S", "8m", 0, 0.1258, 0.741]], "relaxed_in": "r²SCAN", "starting_structure": "a calculated one from the Alexandria database"}, "ground_state": {"method": "r²SCAN", "program": "dft", "energy_above_hull_meV_per_atom": 37, "magnetic_order": "none"}, "notes_on_the_results": {"notes": ["Without the coupling, neither edge is a threefold level that lies clear of the other bands, so no split-off energy is given."]}, "run_times": {"this_property": ["r²SCAN+SOC single point with band energies (10 atoms, 48 k-points, with a search for the band edges over many further k-points): 16 s on 16 vCPUs (AMD EPYC)."]}}